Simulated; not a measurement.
{"formula": "YInS3", "space_group": "Ama2", "property": "spin–orbit splittings at the band edges", "method": {"name": "r²SCAN with spin–orbit coupling", "program": "dft", "known_error": "In our tests on 11 semiconductors with no atom heavier than tellurium, r²SCAN's split-off energies were typically 5% under the measured ones (in Carrier and Wei, arXiv:cond-mat/0403409), while its gaps are usually too narrow, and its spin splittings have had only one test against measurement (Sakano et al., arXiv:1205.3005)."}, "notes": ["The bands, and so the gap, were made self-consistent with spin–orbit coupling, with no atom moved.", "Coordinates of k are in the reciprocal axes of the conventional cell.", "The remaining notes are on the crystal's structure and ground state.", "The gap in r²SCAN+rVV10 is typically 20 to 30% too narrow, by our tests."], "structure": {"cell": {"a": 4.044, "b": 20.574, "c": 6.527}, "sites": [["Y", "4b", 0.25, 0.1706, 0], ["In", "4b", 0.25, 0.3838, 0.0576], ["S", "4b", 0.25, 0.0697, 0.7198], ["S", "4b", 0.25, 0.2763, 0.2554], ["S", "4b", 0.25, 0.3911, 0.6892]], "relaxed_in": "r²SCAN+rVV10", "starting_structure": "a guess, made by putting other elements into a known structure and scaling its cell"}, "values": {"r²SCAN_gap_without_the_coupling_eV": 2.45, "r²SCAN_gap_with_the_coupling_eV": 2.45, "valence_top_at": "Γ", "conduction_bottom_at": "near k = (0, 0.33, 0)", "valence_spin_splitting_meV": 0, "valence_spin_splitting_coefficient_α_eV_Å": "under 0.05", "conduction_spin_splitting_meV": 3}, "ground_state": {"method": "r²SCAN+rVV10", "program": "dft", "energy_above_hull_meV_per_atom": 71, "magnetic_order": "none"}, "notes_on_the_results": {"notes": ["Without the coupling, neither edge is a threefold level that lies clear of the other bands, so no split-off energy is given.", "Spins at the valence edge: the band's two branches lie within 1 meV of each other. Near Γ they have no splitting that is linear in k, or one with a coefficient under 0.05 eV Å. The fit gives about 0.027, which is too small to be resolved here.", "Spins at the conduction edge: the band's two branches lie 3.0 meV apart. The edge lies 0.102 Å⁻¹ from Γ, where time reversal makes them meet, and 14 meV lower than the band there. That is more than the splitting, so the edge has been moved by something else, and no linear coefficient describes it. Close to Γ the band's branches part by 2αk, with α of 0.06 eV Å along [0 1 0] and next to nothing across it, which doesn't count as the edge's."]}, "run_times": {"this_property": ["r²SCAN single point, 2 runs (10 atoms): 8 s (36 k-points) and 14 s (144 k-points) on 4 vCPUs (AMD EPYC).", "r²SCAN single point with band energies, 4 runs (10 atoms, 36 k-points): from 9 s (bands at 7 k-points) to 20 s (bands at 61 k-points) on 4 vCPUs (AMD EPYC), summing to 49 s.", "r²SCAN+SOC single point with band energies (10 atoms, 36 k-points, with a search for the band edges over many further k-points): 25 s on 16 vCPUs (AMD EPYC).", "Together these used 11 vCPU-minutes."]}}